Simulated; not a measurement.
{"formula": "MnRh6Ga5", "space_group": "Cmmm", "property": "magnetic moments under pressure", "method": {"name": "r²SCAN, from cells of slightly less and more volume with the shape and atoms relaxed, at 0 K", "program": "dft", "known_error": "In our tests of r²SCAN on three strongly magnetic metals, the net moment's fall with pressure was within 12% of the measured one in two of them, but three times too small in YFe₂, and in 29 crystals whose d ln m/d ln V was 1 or more, another meta-GGA found no magnetic order in half, and typically differed by a factor of two in the rest."}, "notes": ["The remaining notes are on the crystal's structure and ground state.", "r²SCAN can give a metal moments that are too large, or that the real one lacks, and can choose the wrong order."], "structure": {"cell": {"a": 4.248, "b": 12.748, "c": 6.016}, "sites": [["Mn", "2a", 0, 0, 0], ["Rh", "4l", 0, 0.5, 0.258], ["Rh", "8n", 0, 0.1697, 0.2515], ["Ga", "2d", 0, 0, 0.5], ["Ga", "4i", 0, 0.3384, 0], ["Ga", "4j", 0, 0.3336, 0.5]], "relaxed_in": "r²SCAN", "starting_structure": "a calculated one from the Alexandria database"}, "values": {"log_moment_slope_with_log_volume": 0.19, "hydrostatic_bulk_modulus_GPa": 208}, "ground_state": {"method": "r²SCAN", "program": "dft", "energy_above_hull_meV_per_atom": 0, "magnetic_order": "ferromagnetic"}, "notes_on_the_results": {"notes": ["With 2% less and more volume (steps of 0.02 in ln V), and the shape and atoms relaxed, in the same magnetic order, the pressure changes by +4.36 and −3.95 GPa, which is a bulk modulus of 208 GPa. Each 1% of volume changes a by 0.33%, b by 0.33% and c by 0.34%.", "The integral of the spin density's size, which is 0.44 μB per atom, changes by −0.39% when squeezed and by +0.38% when stretched, so d ln m/d ln V is 0.19. The net moment changes by −0.006 and +0.006 μB per formula unit."]}, "run_times": {"this_property": ["r²SCAN relaxation in a fixed cell, 6 runs (12 atoms, 540 k-points, spin-polarised): from 24 s (1 step) to 36 s (3 steps) on 16 vCPUs, summing to 3.1 min."]}}